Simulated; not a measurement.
{"formula": "Mn2HfSe6", "space_group": "C2/m", "property": "Bader charges", "method": {"name": "r²SCAN+rVV10, with Bader's analysis of the density", "program": "our DFT code", "known_error": "In our tests on over 100 crystals, our DFT code's and VASP's mean charges of an element differed by 0.01 e in the median, and by about 0.3 e at most, in perchlorates, where our DFT code's match a calculation with all the electrons."}, "notes": ["Sites are numbered by element in the order of the structure's list, and are given only where an element's atoms differ by 0.05 e or more.", "A Bader charge is not an oxidation state: in a salt it's usually smaller, and in an alloy it also counts how the atoms share the space.", "Our own script averages the atoms' charges, and gives any maximum of the density on a bond between two like atoms of a non-metal or metalloid to those atoms.", "The values leave out spin–orbit coupling.", "The remaining notes are on the crystal's structure and ground state.", "r²SCAN+rVV10 can choose the wrong magnetic order, or give one to a crystal that really has none."], "caution": "The crystal's structure or ground state is in some doubt; see the notes after the results.", "values": {"mean_charges_e": {"Mn": 1.15, "Hf": 2.06, "Se": -0.73}, "charges_of_unlike_sites_e": {"Se1": -0.51, "Se2": -0.76, "Se3": -0.91}, "mean_basin_volumes_Å3": {"Mn": 10.3, "Hf": 12.9, "Se": 28.3}}, "structure": {"cell": {"a": 13.764, "b": 3.631, "c": 8.472, "beta": 106.5}, "sites": [["Mn", "4i", 0.332, 0, 0.6701], ["Hf", "2a", 0, 0, 0], ["Se", "4i", 0.1503, 0, 0.521], ["Se", "4i", 0.1987, 0, 0.1457], ["Se", "4i", 0.478, 0, 0.2144]], "relaxed_in": "r²SCAN+rVV10", "starting_structure": "a calculated one from the Alexandria database"}, "ground_state": {"method": "r²SCAN+rVV10", "program": "our DFT code", "energy_above_hull_meV_per_atom": 26, "magnetic_order": "antiferromagnetic"}, "notes_on_the_results": {"notes": ["The remaining notes are on the crystal's structure and ground state.", "The ground state's band edges weren't searched for again with spin–orbit coupling, so its gap with that may be too wide.", "Calculated moments can open a gap as narrow as this crystal's in one that is really a metal, as r²SCAN's do in TaSe₂, though a real gap may also be wider."]}, "run_times": {"this_property": ["Our DFT code, r²SCAN+rVV10 single point with Bader charges (18 atoms, 300 k-points, spin-polarised): 2.7 min on 16 vCPUs (AMD EPYC)."]}}